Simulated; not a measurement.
{"formula": "Sr4Rh2Ag", "space_group": "Cm", "property": "Bader charges", "method": {"name": "r²SCAN, with Bader's analysis of the density", "program": "our DFT code", "known_error": "In our tests on over 100 crystals, our DFT code's and VASP's mean charges of an element differed by 0.01 e in the median, and by about 0.3 e at most, in perchlorates, where our DFT code's match a calculation with all the electrons."}, "notes": ["Sites are numbered by element in the order of the structure's list, and are given only where an element's atoms differ by 0.05 e or more.", "A Bader charge is not an oxidation state: in a salt it's usually smaller, and in an alloy it also counts how the atoms share the space.", "Our own script averages the atoms' charges, and gives any maximum of the density on a bond between two like atoms of a non-metal or metalloid to those atoms.", "Electrons between the atoms, as in an electride, count as an atom's unless the density has a maximum there."], "caution": "The crystal's structure or ground state is in some doubt; see the notes after the results.", "values": {"mean_charges_e": {"Sr": 1.17, "Rh": -1.71, "Ag": -1.27}, "charges_of_unlike_sites_e": {"Sr1": 1.17, "Sr2": 1.11, "Sr3": 1.2, "Sr4": 1.17, "Sr5": 1.24, "Sr6": 1.11, "Rh1": -2.22, "Rh2": -1.39, "Rh3": -1.61, "Ag1": -1.05, "Ag2": -1.49}, "mean_basin_volumes_Å3": {"Sr": 25.3, "Rh": 39.7, "Ag": 42.5}}, "structure": {"cell": {"a": 12.179, "b": 9.063, "c": 8.558, "beta": 109.16}, "sites": [["Sr", "2a", 0, 0, 0], ["Sr", "2a", 0.0107, 0, 0.5169], ["Sr", "2a", 0.4859, 0, 0.0104], ["Sr", "2a", 0.5055, 0, 0.5057], ["Sr", "4b", 0.215, 0.2362, 0.8654], ["Sr", "4b", 0.2426, 0.2254, 0.3641], ["Rh", "2a", 0.2701, 0, 0.1339], ["Rh", "2a", 0.3262, 0, 0.6672], ["Rh", "4b", 0.4183, 0.2516, 0.712], ["Ag", "2a", 0.7923, 0, 0.6435], ["Ag", "2a", 0.786, 0, 0.1526]], "relaxed_in": "r²SCAN", "starting_structure": "a calculated one from the Alexandria database"}, "ground_state": {"method": "r²SCAN", "program": "our DFT code", "energy_above_hull_meV_per_atom": 59, "magnetic_order": "ferromagnetic", "kind_of_order_is_decided_in_this_method": false}, "notes_on_the_results": {"notes": ["The remaining notes are on the crystal's structure and ground state.", "The magnetic order is undecided, since the lowest states are too close to rank with confidence. DFT often gives a metal weak moments that the real one lacks, so this one's may not be real."]}, "run_times": {"this_property": ["Our DFT code, r²SCAN single point with Bader charges (14 atoms, 240 k-points, spin-polarised): 3.5 min on 16 vCPUs (Intel Xeon)."]}}